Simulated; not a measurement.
{"formula": "Y6Mg5Sb", "space_group": "Cmmm", "property": "relaxed structure and formation energy", "method": {"name": "r²SCAN", "program": "dft", "known_error": "On alloys and other crystals with few anions or none in our tests, it missed measured formation enthalpies by 0.05 eV per atom and volumes by 1.5% on average. Its competing phases and elements may have used any of our builds. Put on one zero, their energies agreed within 0.13 meV per atom in nine of ten, but about one magnetic run in fifty ended in another state."}, "notes": ["A learned potential took the relaxation's first steps, and DFT finished it. No distortion of lower symmetry was looked for, except any that an order of spins or orbitals brings, so the crystal may be unstable against one.", "The values with spin–orbit coupling rest on a further run, with no atom moved. All the others leave it out.", "The hull is built from a list of measured and predicted phases of these elements, in the same method. Most of those were relaxed by a learned potential and then loosely by DFT, which in a few left the potential's cell as it was.", "In our tests the cohesive energies of 22 transition metals missed by 0.4 eV per atom on average, and a compound carries its elements' errors in proportion.", "The states at the Fermi level are averaged over about 0.1 eV.", "A label such as Y1 counts that element's sites, in the structure's order.", "The formation energy is relative to hcp Y (ferromagnetic in r²SCAN, unlike the real metal; the moments lower that metal by about 40 meV per Y atom), hcp Mg and rhombohedral Sb.", "Our list of phases has no other structure of this formula, so none was compared."], "values": {"formation_energy_eV_per_atom": -0.288, "energy_above_hull_meV_per_atom": 41, "cohesive_energy_eV_per_atom": 3.27, "band_gap_eV": 0.0, "states_at_fermi_level_per_eV_per_atom": 0.78, "unenhanced_sommerfeld_coefficient_mJ_per_K2_per_mol_of_atoms": 1.83, "density_g_per_cm3": 3.97, "volume_Å3_per_atom": 27.06, "magnetic_order": "none", "formation_energy_with_spin_orbit_eV_per_atom": -0.288, "band_gap_with_spin_orbit_eV": 0.0, "states_at_fermi_level_with_spin_orbit_per_eV_per_atom": 0.78, "dimensions_of_bonding": 3, "is_polar": false, "nearest_neighbours_Å": {"Y–Mg": 3.18, "Y–Sb": 3.25}, "neighbours": {"Y1": "2 Sb at 3.25 Å, 6 Mg (2 at 3.28, 2 at 3.29 and 2 at 3.39 Å) and 6 Y (1 at 3.68, 4 at 3.79 and 1 at 3.80 Å)", "Y2": "7 Mg at 3.18 to 3.31 Å, 1 Sb at 3.27 Å and 6 Y at 3.70 to 3.84 Å", "Mg1": "8 Y (4 at 3.25 and 4 at 3.29 Å)", "Mg2": "8 Y (4 at 3.26, 2 at 3.28 and 2 at 3.31 Å)", "Mg3": "8 Y (2 at 3.18, 4 at 3.29 and 2 at 3.39 Å) and 2 Mg at 3.59 Å", "Sb": "8 Y (4 at 3.25 and 4 at 3.27 Å)"}, "shortest_distances_of_other_pairs_Å": {"Mg–Sb": 3.74}, "lowest_mixture_of_other_formulas": [{"formula": "YMg", "space_group": "Pm-3m", "share_of_atoms": 0.611, "formation_energy_eV_per_atom": -0.112, "structure_is_from": "the Materials Project"}, {"formula": "Y5Sb3", "space_group": "P6_3/mcm", "share_of_atoms": 0.222, "formation_energy_eV_per_atom": -1.094, "structure_is_from": "the Materials Project"}, {"formula": "YMg2", "space_group": "P6_3/mmc", "share_of_atoms": 0.167, "formation_energy_eV_per_atom": -0.108, "structure_is_from": "the Materials Project"}], "energy_above_that_mixture_meV_per_atom": 41}, "structure": {"cell": {"a": 5.37, "b": 16.169, "c": 7.479}, "sites": [["Y", "4k", 0, 0, 0.254], ["Y", "8n", 0, 0.3347, 0.2476], ["Mg", "2b", 0.5, 0, 0], ["Mg", "4i", 0, 0.1651, 0], ["Mg", "4j", 0, 0.1761, 0.5], ["Sb", "2c", 0.5, 0, 0.5]], "relaxed_in": "r²SCAN", "before_relaxation": {"source": "a calculated one from the Alexandria database", "space_group": "Cmmm", "cell": {"a": 5.382, "b": 16.187, "c": 7.442}, "sites": [["Y", "4k", 0, 0, 0.253], ["Y", "8n", 0, 0.3343, 0.2472], ["Mg", "2b", 0.5, 0, 0], ["Mg", "4i", 0, 0.1653, 0], ["Mg", "4j", 0, 0.1754, 0.5], ["Sb", "2c", 0.5, 0, 0.5]]}}, "notes_on_the_results": {"notes": ["No lower state came from starting with parallel or opposed spins."]}, "run_times": {"relaxation_and_ground_state": ["The learned potential PET-MAD, first guess at the structure, which DFT may not use (12 atoms): 13 s on 4 vCPUs (AMD EPYC).", "r²SCAN single point, 12 runs (12 atoms): from 11 s (192 k-points, light settings) to 61 s (120 k-points, spin-polarised, light settings) on 4 vCPUs (AMD EPYC), summing to 6.3 min.", "r²SCAN single point, 8 runs: from 10 s (12 atoms, 270 k-points) to 48 s (24 atoms, 96 k-points, spin-polarised, light settings) on 16 vCPUs (AMD EPYC), summing to 3.5 min.", "r²SCAN relaxation (12 atoms, 144 k-points, 5 steps): 12 s on 16 vCPUs (AMD EPYC).", "r²SCAN single point with band energies (12 atoms, 144 k-points, bands at 116 k-points): 12 s on 16 vCPUs (AMD EPYC).", "r²SCAN single point with density of states (12 atoms, 72 k-points, 576-point k-mesh for the density of states): 13 s on 16 vCPUs (AMD EPYC).", "r²SCAN+SOC single point with density of states (12 atoms, 72 k-points, 576-point k-mesh for the density of states): 36 s on 16 vCPUs (AMD EPYC).", "Together these used 1.7 vCPU-hours."]}}